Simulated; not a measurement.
{"formula": "Ti5WSn2", "space_group": "I4/mmm", "property": "Bader charges", "method": {"name": "r²SCAN, with Bader's analysis of the density", "program": "our DFT code", "known_error": "In our tests on over 100 crystals, our DFT code's and VASP's mean charges of an element differed by 0.01 e in the median, and by about 0.3 e at most, in perchlorates, where our DFT code's match a calculation with all the electrons."}, "notes": ["Sites are numbered by element in the order of the structure's list, and are given only where an element's atoms differ by 0.05 e or more.", "A Bader charge is not an oxidation state: in a salt it's usually smaller, and in an alloy it also counts how the atoms share the space.", "Our own script averages the atoms' charges, and gives any maximum of the density on a bond between two like atoms of a non-metal or metalloid to those atoms.", "Electrons between the atoms, as in an electride, count as an atom's unless the density has a maximum there.", "The values leave out spin–orbit coupling."], "caution": "The crystal's structure or ground state is in some doubt; see the notes after the results.", "structure": {"cell": {"a": 4.797, "c": 12.205}, "sites": [["Ti", "2a", 0, 0, 0], ["Ti", "8g", 0, 0.5, 0.1158], ["W", "2b", 0, 0, 0.5], ["Sn", "4e", 0, 0, 0.2498]], "relaxed_in": "r²SCAN", "starting_structure": "a calculated one from the Alexandria database"}, "values": {"mean_charges_e": {"Ti": 0.85, "W": -1.94, "Sn": -1.16}, "charges_of_unlike_sites_e": {"Ti1": 0.68, "Ti2": 0.9}, "mean_basin_volumes_Å3": {"Ti": 12.6, "W": 26.9, "Sn": 25.4}}, "ground_state": {"method": "r²SCAN", "program": "our DFT code", "energy_above_hull_meV_per_atom": 67, "magnetic_order": "ferromagnetic", "kind_of_order_is_decided_in_this_method": false}, "notes_on_the_results": {"notes": ["The remaining notes are on the crystal's structure and ground state.", "The magnetic order is undecided, since the lowest states are too close to rank with confidence. DFT often gives a metal weak moments that the real one lacks, so this one's may not be real."]}, "run_times": {"this_property": ["Our DFT code, r²SCAN single point with Bader charges (8 atoms, 800 k-points, spin-polarised): 2.5 min on 4 vCPUs (AMD EPYC)."]}}